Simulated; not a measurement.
{"formula": "HgBeO2", "space_group": "I-42d", "property": "infrared spectrum", "method": {"name": "r²SCAN, from the harmonic vibrations at Γ and the Born charges", "program": "dft", "known_error": "In our tests of r²SCAN on 200 measured infrared and Raman lines of 41 crystals, half of the frequencies were within 1.6% and nine in ten within 7%, soft ones worst, but no intensity was compared with a measurement."}, "notes": ["By symmetry, the optical modes are A1 + 3B1, seen in Raman spectra alone; 3B2 + 6E, seen in both Raman and infrared spectra; and 2A2, seen in neither.", "Only a few kinds of bond are examined in naming a mode's motion, so it may also stretch others.", "The lines are at their harmonic, transverse frequencies, and a negative one is imaginary. Stability away from Γ wasn't calculated. Intensities are areas, averaged over directions and for a mole of the formula as it's written. A relative one has the largest as 100, and is null where symmetry forbids the line. Brackets give the direction of the field that is absorbed. Only the main shares of the kinetic energy are given.", "The values leave out spin–orbit coupling."], "caution": "The crystal's structure or ground state is in some doubt; see the notes after the results.", "values": {"infrared_active_lines": 9, "strongest_line_cm-1": null, "as_calculated_for_the_unstable_structure": {"strongest_line_cm-1": 693, "its_intensity_km_per_mol": 1583, "total_intensity_km_per_mol": 3394, "highest_polar_longitudinal_frequency_cm-1": 809, "lines": [{"frequency_cm-1": -38, "symmetry": "B2 (∥ c)", "relative_intensity": 14, "raman_active": true, "kinetic_energy": "O 67%, Hg 17%, Be 16%"}, {"frequency_cm-1": 75, "symmetry": "E (⊥ c)", "relative_intensity": 0, "raman_active": true, "kinetic_energy": "Hg 94%"}, {"frequency_cm-1": 78, "symmetry": "B1", "relative_intensity": null, "raman_active": true, "kinetic_energy": "Hg 99%"}, {"frequency_cm-1": 223, "symmetry": "E (⊥ c)", "relative_intensity": 31, "raman_active": true, "kinetic_energy": "O 67%, Hg 17%, Be 16%"}, {"frequency_cm-1": 325, "symmetry": "E (⊥ c)", "relative_intensity": 0, "raman_active": true, "kinetic_energy": "O 93%"}, {"frequency_cm-1": 434, "symmetry": "A2", "relative_intensity": null, "raman_active": false, "kinetic_energy": "O 100%"}, {"frequency_cm-1": 468, "symmetry": "B1", "relative_intensity": null, "raman_active": true, "kinetic_energy": "O 99%"}, {"frequency_cm-1": 473, "symmetry": "A1", "relative_intensity": null, "raman_active": true, "kinetic_energy": "O 100%"}, {"frequency_cm-1": 482, "symmetry": "B2 (∥ c)", "relative_intensity": 11, "raman_active": true, "kinetic_energy": "O 82%, Be 18%"}, {"frequency_cm-1": 522, "symmetry": "E (⊥ c)", "relative_intensity": 14, "raman_active": true, "kinetic_energy": "O 84%, Be 15%"}, {"frequency_cm-1": 642, "symmetry": "E (⊥ c)", "relative_intensity": 5, "raman_active": true, "kinetic_energy": "Be 94%", "motion": "stretches Be–O"}, {"frequency_cm-1": 655, "symmetry": "B1", "relative_intensity": null, "raman_active": true, "kinetic_energy": "Be 99%", "motion": "stretches Be–O"}, {"frequency_cm-1": 663, "symmetry": "A2", "relative_intensity": null, "raman_active": false, "kinetic_energy": "O 100%", "motion": "stretches Be–O"}, {"frequency_cm-1": 693, "symmetry": "E (⊥ c)", "relative_intensity": 100, "raman_active": true, "kinetic_energy": "Be 71%, O 29%", "motion": "stretches Be–O"}, {"frequency_cm-1": 693, "symmetry": "B2 (∥ c)", "relative_intensity": 38, "raman_active": true, "kinetic_energy": "Be 62%, O 38%", "motion": "stretches Be–O"}]}}, "structure": {"cell": {"a": 4.696, "c": 7.843}, "sites": [["Hg", "4a", 0, 0, 0], ["Be", "4b", 0, 0, 0.5], ["O", "8d", 0.3635, 0.25, 0.125]], "relaxed_in": "r²SCAN", "starting_structure": "a calculated one from the Alexandria database"}, "ground_state": {"method": "r²SCAN", "program": "dft", "energy_above_hull_meV_per_atom": 148, "magnetic_order": "none"}, "notes_on_the_results": {"notes": ["No line or strength counts as a value, since the structure is unstable.", "The Born charges, as means over directions and each element's atoms, are 2.67 for Hg, 1.95 for Be and −2.31 for O.", "An imaginary frequency means that in r²SCAN the crystal would distort along that vibration. Moving the atoms along the vibration at 38i cm⁻¹ would lower the space group to Fdd2.", "The remaining notes are on the crystal's structure and ground state.", "In r²SCAN, a gap as narrow as this crystal's is often half the real one, or less."]}, "run_times": {"this_property": ["r²SCAN DFPT Γ-point phonons, permittivity and Born charges with their ground state (8 atoms, 432 k-points, further k-points of its own for the field's response): 50 s on 16 vCPUs (AMD EPYC).", "r²SCAN DFPT Γ-point phonons with their ground state (8 atoms, 2,025 k-points): 1.9 min on 16 vCPUs (Intel Xeon).", "Together these used 43 vCPU-minutes."]}}